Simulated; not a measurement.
{"formula": "LaPd4Zn6", "space_group": "P-6m2", "property": "electric field gradients and quadrupole couplings", "method": {"name": "r²SCAN", "program": "our DFT code", "known_error": "In our tests on 74 crystals, 83 quadrupole couplings of various elements lay typically 10% from the measured ones, and within 25% four times in five, though small ones can be far off."}, "notes": ["The gradients are for atoms at rest. Vzz is the tensor's principal value of largest size. A coupling is the size of eQVzz/h, for the isotope's tabulated quadrupole moment Q (Stone, IAEA, INDC(NDS)-0833, 2021). A site's number counts its element's sites in the structure's order."], "caution": "Some of these results are doubtful; see the notes after them.", "structure": {"cell": {"a": 7.227, "c": 4.095}, "sites": [["La", "1a", 0, 0, 0], ["Pd", "1c", "1/3", "2/3", 0], ["Pd", "3k", 0.7986, 0.2014, 0.5], ["Zn", "3j", 0.5373, 0.4627, 0], ["Zn", "3k", 0.2055, 0.7945, 0.5]], "relaxed_in": "r²SCAN", "starting_structure": "a calculated one from the Alexandria database"}, "values": {"sites": {"La": {"Vzz_1e21_V_per_m2": -8.41, "asymmetry": 0.0, "Vzz_axis": "along c", "isotope": "139La", "quadrupole_coupling_size_MHz": 41.9, "highest_NQR_line_MHz": 8.98}, "Pd1": {"Vzz_1e21_V_per_m2": null}, "Pd2": {"Vzz_1e21_V_per_m2": 3.02, "asymmetry": 0.68, "isotope": "105Pd", "quadrupole_coupling_size_MHz": 48.2, "highest_NQR_line_MHz": 13.4}, "Zn1": {"Vzz_1e21_V_per_m2": null}, "Zn2": {"Vzz_1e21_V_per_m2": -2.24, "asymmetry": 0.98, "isotope": "67Zn", "quadrupole_coupling_size_MHz": 6.61, "highest_NQR_line_MHz": 1.76}}}, "ground_state": {"method": "r²SCAN", "program": "our DFT code", "energy_above_hull_meV_per_atom": 82, "magnetic_order": "none"}, "notes_on_the_results": {"notes": ["In 10²¹ V/m², Vzz comes out as −0.45 (asymmetry 0.00) at Pd1 and −0.72 (asymmetry 0.71) at Zn1. That isn't given as a value, since it changes much with the k-points.", "The gradient at Pd2 is what is left of large parts that cancel. In our repeats of gradients over 0.3 × 10²¹ V/m² that passed our other checks, our DFT code's and VASP's sizes differed by over a quarter at 3 of 36 sites of Pd and 12 of 55 of Pt.", "At Pd2 and Zn2, a coarser mesh of k-points may change the gradient by up to a quarter, or by 0.04 × 10²¹ V/m² where it is small.", "Where the asymmetry is near 1, Vzz's sign and axis say little."]}, "run_times": {"this_property": ["Our DFT code, r²SCAN single point with electric field gradients (11 atoms, 1,296 k-points): 13 s on 16 vCPUs (AMD EPYC).", "Our DFT code, r²SCAN single point with electric field gradients (11 atoms, 588 k-points): 56 s on 4 vCPUs (Intel Xeon).", "Together these used 7.2 vCPU-minutes."]}}